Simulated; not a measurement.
{"formula": "Rb2KInBr6", "space_group": "P2_1/c", "property": "Bader charges", "method": {"name": "r²SCAN+rVV10, with Bader's analysis of the density", "program": "our DFT code", "known_error": "In our tests on over 100 crystals, our DFT code's and VASP's mean charges of an element differed by 0.01 e in the median, and by about 0.3 e at most, in perchlorates, where our DFT code's match a calculation with all the electrons."}, "notes": ["A Bader charge is not an oxidation state: in a salt it's usually smaller, and in an alloy it also counts how the atoms share the space.", "Our own script averages the atoms' charges, and gives any maximum of the density on a bond between two like atoms of a non-metal or metalloid to those atoms.", "The remaining notes are on the crystal's structure and ground state.", "The gap of a halide in r²SCAN+rVV10 is typically 25 to 35% too narrow, by our tests."], "caution": "The crystal's structure or ground state is in some doubt; see the notes after the results.", "values": {"mean_charges_e": {"Rb": 0.86, "K": 0.83, "In": 1.56, "Br": -0.68}, "mean_basin_volumes_Å3": {"Rb": 29.4, "K": 20.8, "In": 15.1, "Br": 42.2}}, "structure": {"cell": {"a": 7.614, "b": 8.257, "c": 13.519, "beta": 124.03}, "sites": [["Rb", "4e", 0.2218, 0.0841, 0.7539], ["K", "2a", 0, 0, 0], ["In", "2d", 0.5, 0, 0.5], ["Br", "4e", 0.1594, 0.1687, 0.4536], ["Br", "4e", 0.2864, 0.7179, 0.4511], ["Br", "4e", 0.3692, 0.0214, 0.271]], "relaxed_in": "r²SCAN+rVV10", "starting_structure": "a calculated one from the Alexandria database"}, "ground_state": {"method": "r²SCAN+rVV10", "program": "our DFT code", "energy_above_hull_meV_per_atom": 11, "magnetic_order": "none"}, "notes_on_the_results": {"notes": ["The remaining notes are on the crystal's structure and ground state.", "Learned potentials relaxed some other structures of this formula and put them higher, and DFT didn't calculate them, so one may still be lower."]}, "run_times": {"this_property": ["Our DFT code, r²SCAN+rVV10 single point with Bader charges (20 atoms, 60 k-points): 20 s on 16 vCPUs (Intel Xeon)."]}}